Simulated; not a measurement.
{"reaction": "Zn(OiPr)2 + NH3 → Zn(NH2)(OiPr) + iPrOH", "what": "Exchange of OiPr in diisopropoxozinc with NH3, in the gas", "ligands": {"OiPr": "isopropoxo", "NH2": "amido"}, "about": "Each species is calculated as one uncharged molecule in vacuum, in its lowest form found, whatever its form in a real solid, liquid or vapour. Molecules are chosen to fill series, and some have never been made.", "series": ["Exchange of OiPr in M(OiPr)2 with NH3, in the gas", "Exchange of X in ZnX2 with NH3, in the gas", "Exchange of OiPr in Zn(OiPr)2 with a co-reactant, in the gas"], "method": {"program": "The DFT code, in Gaussian basis sets, with all electrons and scalar relativity (X2C).", "structures": "Shapes, conformers and spins were searched with the learned potential OrbMol-v2. The lowest few of each spin were then relaxed in PBE0-D3(BJ), which also gave the harmonic vibrations. That used x2c-TZVPPall on C and H, and the energies' basis on other atoms.", "energies": "Single points on those structures, each with a search for lower electronic states, in x2c-TZVPPall (quadruple zeta from K on) with added diffuse functions, and with no counterpoise correction. Open shells are unrestricted, and so is a singlet where that lowers it. Each species has the spin that is lowest in ωB97M-V, which is the main method. ωB97M(2) is a double hybrid.", "CCSD(T)": "On restricted Hartree–Fock orbitals, in x2c-TZVPPall, plus MP2's change on going to x2c-QZVPPall with added diffuse functions. Hf to Hg instead have cc-pwCVTZ-PP and cc-pwCVQZ-PP, with core potentials. The valence is correlated, with any shells just under it, and the rest is frozen. It isn't extrapolated to a complete basis.", "thermal_terms": "An ideal gas at 1 bar, of rigid rotors with PBE0-D3(BJ)'s unscaled harmonic vibrations. The entropy of modes under about 100 cm⁻¹ is damped by Grimme's formula. Only one conformer counts, so entropies and free energies of floppy molecules are rough. All the methods share these terms, and the spin–orbit shift.", "charges_and_bond_orders": "Intrinsic charges and spin populations come from the DFT code's own form of intrinsic atomic orbitals, and bond orders are Wiberg–Mayer indices in similar orbitals.", "spin_orbit_coupling": "Only degenerate radicals' first-order lowering is counted, from their PBE0 orbitals, or for a free atom from the DFT code's built-in PBE atom."}, "check_against_measurements": "This reaction counts as unchecked, as the check had too few cases like it. On 30 measured exchange enthalpies (nearly all the mean, per ligand, of replacing all of a centre's halides, methyls or hydrides with HF or water), ωB97M-V is off by a mean of 5 kJ/mol (11%), and passes the marks that were set beforehand.", "check_of_the_search": "Of 139 random reactions that were searched again, with 2.5 times the effort and other random starts, 0 of 263 species and 2 of 32 saddles came out over 4 kJ/mol lower. The largest fall in a barrier was 41 kJ/mol (13%). The reaction enthalpies moved by a mean of 0.1 kJ/mol (0.04%). That leaves out 1 whose repeat hadn't ended.", "products_less_reactants": {"enthalpy_at_298_K_kJ_per_mol": {"ωB97M-V": 17.4, "PBE0-D3(BJ)": 17.9, "r²SCAN-D4": 22.7, "ωB97M(2)": 20.3, "CCSD(T)": 22.5}, "agreement": "The 5 values agree on its sign. They span 5 kJ/mol, or 30% of ωB97M-V's.", "its_parts_kJ_per_mol": {"ωB97M-V electronic energy": 17.7, "spin–orbit shift": 0.0, "PBE0-D3(BJ) zero-point energy": 2.4, "heating to 298 K": -2.6}, "PBE0-D3(BJ)_entropy_at_298_K_J_per_mol_K": 36, "ωB97M-V_Gibbs_energy_at_1_bar_kJ_per_mol": {"298 K": 7, "500 K": -3, "700 K": -13}, "D3(BJ)_dispersion's_part_of_PBE0's_value_kJ_per_mol": 5.2}, "barrier": {"path": "One step, in the reactant's spin, in which one molecule of the co-reactant binds to the centre, and passes a hydrogen to the leaving ligand's donor atom. No other mechanism was searched, and one may be faster. Any complex of the two reactants isn't calculated here. Where a Lewis acid meets a base such as NH3 or H2O, the barrier from their complex can be higher by 100 kJ/mol or more.", "search": "It's the lowest found in 40 tries with the learned potential OrbMol-v2, refined in PBE0-D3(BJ). Only the potential's own saddle, which lies close by, was followed downhill to both sides.", "check_against_measurements": "This kind of step is unchecked, as the check had no such case. A check on 9 measured activation energies (of β-hydride elimination from alkyls of B, Al and Ga, and of the decay of SiH4, Si2H6 and GeH4) missed its marks, as only 5 gave a saddle in PBE0. With ωB97M-V added for such saddles, 9 of the same cases give one, and ωB97M-V is off by a mean of 10 kJ/mol (6.3%), and most on Si2H6, whose saddle lies under its products. Its changes between like molecules are 83% off, and too few are clear for a verdict.", "notes": ["The saddle lies below the separate reactants, which first bind to each other.", "In enthalpy the saddle lies below the separate products, so parting those takes more than this barrier."], "from_the_separate_reactants_to_the_saddle_without_tunnelling": {"enthalpy_at_298_K_kJ_per_mol": {"ωB97M-V": -3.6, "PBE0-D3(BJ)": -10.9, "r²SCAN-D4": -8.7, "ωB97M(2)": -0.3, "CCSD(T)": -7.5}, "agreement": "The 5 values leave its sign open, as at least one is within 4 kJ/mol of zero. They span 11 kJ/mol.", "its_parts_kJ_per_mol": {"ωB97M-V electronic energy": 3.1, "spin–orbit shift": 0.0, "PBE0-D3(BJ) zero-point energy": -2.0, "heating to 298 K": -4.7}, "PBE0-D3(BJ)_entropy_at_298_K_J_per_mol_K": -157, "ωB97M-V_Gibbs_energy_at_1_bar_kJ_per_mol": {"298 K": 43, "500 K": 76, "700 K": 107}, "D3(BJ)_dispersion's_part_of_PBE0's_value_kJ_per_mol": -10.9}, "saddle_in_PBE0-D3(BJ)": {"imaginary_wavenumber_cm⁻¹": 1078, "breaking": [{"bond": "N–H", "length_Å": 1.311, "order": 0.45}, {"bond": "Zn–O", "length_Å": 2.038, "order": 0.19}], "forming": [{"bond": "O–H", "length_Å": 1.197, "order": 0.42}, {"bond": "Zn–N", "length_Å": 1.953, "order": 0.36}], "moving_hydrogen's_intrinsic_charge_e": 0.33, "centre's_intrinsic_charge_e": 1.44, "atoms_Å": "Zn 0.000 0.000 0.000; C -1.724 -2.057 -1.847; C -0.612 -1.223 -2.461; C -1.161 0.005 -3.168; O 0.360 -0.876 -1.514; H -1.307 -2.941 -1.361; H -2.265 -1.474 -1.095; H -2.445 -2.385 -2.600; H -0.100 -1.842 -3.212; H -1.698 0.641 -2.457; H -0.345 0.588 -3.598; H -1.855 -0.265 -3.967; C -2.109 2.924 0.049; C -2.630 1.706 0.792; C -3.787 1.053 0.064; O -1.606 0.759 0.998; H -1.282 3.387 0.593; H -1.751 2.638 -0.944; H -2.891 3.675 -0.077; H -2.984 2.028 1.781; H -4.130 0.172 0.608; H -4.624 1.747 -0.038; H -3.482 0.739 -0.937; N 0.661 0.753 1.677; H -0.626 1.000 1.641; H 1.011 0.134 2.395; H 1.289 1.542 1.618"}}, "rates": {"method": "Transition-state theory for this one path, with no tunnelling or recrossing, for a free precursor molecule in 100 Pa of the co-reactant. It's capped where the step or its reverse would outrun the collisions of hard spheres 5 Å across. Where the two bind by over about 90 kJ/mol, most of the precursor can be held as their complex, and reacts more slowly than this. It's the forward rate alone, in the high-pressure limit, so a small molecule at a reactor's pressure can be far slower, and a surface far faster. The rates aren't checked against measurements, and an error of 10 kJ/mol changes one 8-fold at 300 °C. The methods share their entropies, whose error can be tenfold too, and isn't in the spread.", "200 °C": {"log10_of_the_rate_per_s": {"ωB97M-V": 2.1, "PBE0-D3(BJ)": 2.9, "r²SCAN-D4": 2.7, "ωB97M(2)": 1.8, "CCSD(T)": 2.6}, "spread_across_methods_in_powers_of_ten": 1.2, "in_ωB97M-V": {"set_by": "the saddle", "ΔH_kJ_per_mol": -3, "log10_of_the_prefactor_of_exp(−ΔH/RT)_per_s": 1.8}}, "300 °C": {"log10_of_the_rate_per_s": {"ωB97M-V": 2.1, "PBE0-D3(BJ)": 2.8, "r²SCAN-D4": 2.6, "ωB97M(2)": 1.8, "CCSD(T)": 2.5}, "spread_across_methods_in_powers_of_ten": 1.0, "in_ωB97M-V": {"set_by": "the saddle", "ΔH_kJ_per_mol": -2, "log10_of_the_prefactor_of_exp(−ΔH/RT)_per_s": 1.9}}, "400 °C": {"log10_of_the_rate_per_s": {"ωB97M-V": 2.2, "PBE0-D3(BJ)": 2.7, "r²SCAN-D4": 2.6, "ωB97M(2)": 1.9, "CCSD(T)": 2.5}, "spread_across_methods_in_powers_of_ten": 0.8, "in_ωB97M-V": {"set_by": "the saddle", "ΔH_kJ_per_mol": -1, "log10_of_the_prefactor_of_exp(−ΔH/RT)_per_s": 2.1}}}, "species": [{"species": "Zn(OiPr)2", "name": "diisopropoxozinc", "formula": "C6H14O2Zn", "spin": "singlet", "starts_relaxed": {"by the learned potential": 36, "by DFT, until clearly higher": 3}, "in_PBE0-D3(BJ)": {"bonds_to_the_centre": [{"ligand": "OiPr", "count": 2, "distances_Å": {"Zn–O": 1.759}, "bond_order": 0.48, "relaxed_force_constant_N_per_m": 352, "ligand's_intrinsic_charge_e": -0.7}], "angles_degrees": {"O–Zn–O": [174]}, "centre's_charge_e": {"intrinsic": 1.4, "Bader": 1.21}, "dipole_moment_D": 1.53, "highest_filled_level_eV": -7.41, "orbital_gap_eV": 6.8, "zero_point_energy_kJ_per_mol": 513.1, "entropy_at_298_K_J_per_mol_K": 463, "strongest_harmonic_infrared_bands_[cm⁻¹,km/mol]": [[1010, 136], [1193, 232], [3023, 99], [3103, 161], [3133, 79]], "atoms_Å": "Zn 0.000 0.000 0.000; C 0.075 -2.822 -1.668; C 0.596 -1.517 -2.243; C -0.447 -0.834 -3.109; O 1.068 -0.661 -1.232; H 0.833 -3.289 -1.038; H -0.816 -2.637 -1.056; H -0.205 -3.525 -2.456; H 1.469 -1.743 -2.871; H -1.348 -0.623 -2.521; H -0.061 0.110 -3.497; H -0.743 -1.462 -3.953; C -0.759 3.013 1.053; C -1.665 1.815 1.273; C -2.742 1.727 0.208; O -0.926 0.621 1.361; H 0.017 3.049 1.818; H -0.272 2.945 0.072; H -1.319 3.951 1.080; H -2.156 1.932 2.249; H -3.370 0.850 0.372; H -3.379 2.614 0.205; H -2.286 1.644 -0.786"}}, {"species": "NH3", "name": "ammonia", "formula": "H3N", "smiles": "N", "spin": "singlet"}, {"species": "Zn(NH2)(OiPr)", "name": "amido(isopropoxo)zinc", "formula": "C3H9NOZn", "spin": "singlet", "starts_relaxed": {"by the learned potential": 36, "by DFT, until clearly higher": 2}, "in_PBE0-D3(BJ)": {"bonds_to_the_centre": [{"ligand": "NH2", "count": 1, "distances_Å": {"Zn–N": 1.799}, "bond_order": 0.6, "relaxed_force_constant_N_per_m": 308, "ligand's_intrinsic_charge_e": -0.64}, {"ligand": "OiPr", "count": 1, "distances_Å": {"Zn–O": 1.762}, "bond_order": 0.46, "relaxed_force_constant_N_per_m": 350, "ligand's_intrinsic_charge_e": -0.72}], "angles_degrees": {"N–Zn–O": [180]}, "centre's_charge_e": {"intrinsic": 1.36, "Bader": 1.13}, "dipole_moment_D": 0.56, "highest_filled_level_eV": -7.15, "orbital_gap_eV": 6.46, "zero_point_energy_kJ_per_mol": 322.1, "entropy_at_298_K_J_per_mol_K": 388, "strongest_harmonic_infrared_bands_[cm⁻¹,km/mol]": [[457, 112], [720, 60], [1011, 66], [1196, 129], [3104, 76]], "atoms_Å": "Zn 0.000 0.000 0.000; N 0.436 1.542 0.817; H 0.190 2.392 0.328; H 1.394 1.629 1.123; C -0.798 -3.054 1.013; C -1.339 -2.429 -0.261; C -2.703 -1.801 -0.037; O -0.428 -1.507 -0.805; H 0.188 -3.485 0.835; H -0.707 -2.295 1.799; H -1.459 -3.840 1.386; H -1.448 -3.223 -1.012; H -3.069 -1.346 -0.958; H -3.435 -2.539 0.300; H -2.641 -1.022 0.733"}}, {"species": "iPrOH", "name": "isopropanol", "formula": "C3H8O", "smiles": "CC(C)O", "spin": "singlet"}], "run_times": ["search over shapes, conformers and spins, with the learned potential OrbMol-v2, 4 runs (4 to 23 atoms): 11 to 160 s each on 4 vCPUs (AMD EPYC).", "PBE0-D3(BJ) relaxations and vibrations, in the DFT code, 2 runs (15 to 23 atoms): 145 to 358 s each on 8 vCPUs (AMD EPYC).", "single points in four functionals, with PBE0's charges and bond orders, in the DFT code, 2 runs (15 to 23 atoms): 81 to 170 s each on 8 vCPUs (AMD EPYC).", "PBE0-D3(BJ) relaxations and vibrations, in the DFT code, 2 runs (4 to 12 atoms): 7 to 21 s each on 4 vCPUs (AMD EPYC).", "single points in four functionals, with PBE0's charges and bond orders, in the DFT code, 2 runs (4 to 12 atoms): 15 to 40 s each on 4 vCPUs (AMD EPYC).", "CCSD(T) in a triple-zeta basis, and MP2 in a quadruple-zeta one, in the DFT code, 2 runs (23 to 27 atoms): 34 to 40 s each on one H200.", "CCSD(T) in a triple-zeta basis, and MP2 in a quadruple-zeta one, in the DFT code (4 atoms): 3 s on 4 vCPUs (AMD EPYC).", "CCSD(T) in a triple-zeta basis, and MP2 in a quadruple-zeta one, in the DFT code (15 atoms): 108 s on 16 vCPUs (AMD EPYC).", "CCSD(T) in a triple-zeta basis, and MP2 in a quadruple-zeta one, in the DFT code (12 atoms): 17 s on 8 vCPUs (AMD EPYC).", "search for the saddle point, with the learned potential OrbMol-v2 (27 atoms): 992 s on 4 vCPUs (AMD EPYC).", "PBE0-D3(BJ) saddle search and vibrations, in the DFT code (27 atoms): 191 s on 16 vCPUs (Intel Xeon).", "single points in four functionals, with PBE0's charges and bond orders, in the DFT code (27 atoms): 134 s on 16 vCPUs (AMD EPYC)."]}